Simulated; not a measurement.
{"material": "BiITe on SnSe₂", "family": "stacked monolayers of unlike semiconductors", "design": {"first": "SnSe2", "second": "BiITe"}, "what": "The band offsets of one monolayer on another. The barrier for an electron is the second sheet's conduction edge less the first's, and for a hole the first's valence edge less the second's. Where a sheet's two faces are of different elements, the one named last faces the other sheet. A polar sheet's free structure may be given either way up. No sheet's stability was tested. Structures are Cartesian, in Å.", "method": "The programs are VASP 6.6.1 (our patched build r9) and our DFT code, both without spin polarisation. Each free sheet is relaxed in r²SCAN+rVV10 in VASP, within its structure type, after a rough relaxation in PBEsol. Its band edges against the vacuum are from HSE06 in VASP, plus a shift by spin–orbit coupling. Its r²SCAN edges, which are given for comparison, are also VASP's, without the coupling. For SnSe₂, the spin–orbit shift is from r²SCAN in VASP. For BiITe, the spin–orbit shift is the difference between HSE06's bands with and without the coupling, in our DFT code. That sheet's bands are then interpolated onto a finer k-mesh, with the help of r²SCAN's bands with the coupling, also from our DFT code. The rise in the vacuum level across BiITe is from HSE06 in VASP, plus what the coupling adds to it in our DFT code's HSE06. A slightly strained common cell gives the spacing, the binding and the dipole that joining makes, which is added to the offsets. The stack is relaxed in r²SCAN+rVV10 in VASP, with no dipole correction. Its binding and dipole are from single points in r²SCAN+rVV10 in our DFT code, with a dipole correction and without spin–orbit coupling. The common cell stands for a twisted or incommensurate stack, on which the spacing and binding depend. The sheets' mixing of states and screening of each other are left out, as are excitons, and an alloy is one ordered cell. The check against measurements used only VASP, with spin–orbit shifts from r²SCAN, so the steps in our DFT code are untested against measurement.", "check_against_measurements": {"summary": "No barrier for electrons was scored against a measurement in this family. Five between dichalcogenides of Mo, W or Pt were missed by 0.07 eV on average (Baranowski 2017, Li 2021, Catanzaro 2023, Zhao 2024, Zhang 2025). The one that was found for another sheet, from MoS₂ into BN, is converted from two measurements for holes that disagree (Xing 2020, Huberich 2026), and the calculation is 1.3 eV under their mean. The barrier for holes failed its check, mostly through doubtful measurements that it missed by up to 2.8 eV, as from WSe₂ into SnS₂ (Zribi 2019). It was 0.4 to 0.5 eV too small into BN from three dichalcogenides (Ulstrup 2019, Sushko 2020, Magorrian 2022), and 0.4 too large from MoSe₂ into PbI₂ (Xiao 2020). From WS₂ into GaS it is 0.97 eV, against 0.58 for stoichiometric GaS and 0.92 for a sulphur-poor film (Lu 2021). The least change below is a guess from those misses. No binding energy was checked.", "properties": {"barrier for electrons": {"bar": "unchecked", "least_change_taken_as_resolved": "0.6 eV"}}, "failed": {"barrier for holes": "an error in a change of 1.12 eV, against a bar of 0.35 and 1.07 for predicting no change, mostly through three doubtful measurements among nine"}}, "caution": "Some of these results are doubtful; see the notes after them.", "first": {"name": "SnSe2", "formula": "SnSe2", "structure_type": "octahedra, like CdI₂", "edges_against_the_facing_vacuum_eV": {"r2SCAN": {"valence": -6.34, "conduction": -5.214}, "HSE06": {"valence": -6.574, "conduction": -5.08}, "HSE06_with_spin_orbit_shift": {"valence": -6.52, "conduction": -5.068}}, "edges_in_this_cell's_zone": ["Γ", "M"], "gap_eV": 1.452, "least_direct_gap_eV": 1.83, "vacuum_rise_from_far_to_facing_side_eV": -0.0, "before_relaxing": {"symbols": ["Se", "Sn", "Se"], "cell": [[3.7037, 0.0, 0.0], [-1.85185, 3.207498, 0.0], [0.0, 0.0, 16.922763]], "positions": [[-0.0, 2.138332, 7.0], [0.0, 0.0, 8.461381], [1.85185, 1.069166, 9.922763]]}, "relaxed": {"symbols": ["Se", "Sn", "Se"], "cell": [[3.819432, 0.0, 0.0], [-1.909716, 3.307725, 0.0], [0.0, 0.0, 17.158352]], "positions": [[-0.0, 2.20515, 7.0], [-0.0, 0.0, 8.579176], [1.909716, 1.102575, 10.158352]]}}, "second": {"name": "BiITe", "formula": "BiTeI", "structure_type": "octahedra, like CdI₂", "edges_against_the_facing_vacuum_eV": {"r2SCAN": {"valence": -5.803, "conduction": -3.918}, "HSE06": {"valence": -5.993, "conduction": -3.869}, "HSE06_with_spin_orbit_shift": {"valence": -5.725, "conduction": -4.751}}, "edges_in_this_cell's_zone": ["0.24 Å⁻¹ from Γ", "0.07 Å⁻¹ from Γ"], "gap_eV": 0.974, "least_direct_gap_eV": 1.144, "vacuum_rise_from_far_to_facing_side_eV": -0.572, "before_relaxing": {"symbols": ["I", "Bi", "Te"], "cell": [[4.3043, 0.0, 0.0], [-2.15215, 3.727633, 0.0], [0.0, 0.0, 17.378938]], "positions": [[0.0, 2.485089, 7.0], [0.0, 0.0, 8.698362], [2.15215, 1.242544, 10.378938]]}, "relaxed": {"symbols": ["I", "Bi", "Te"], "cell": [[4.355657, 0.0, 0.0], [-2.177829, 3.77211, 0.0], [0.0, 0.0, 17.788384]], "positions": [[-0.0, 2.51474, 7.0], [-0.0, 0.0, 9.077752], [2.177829, 1.25737, 10.788384]]}}, "alignment": "type II, with electrons in SnSe₂ and holes in BiITe, 0.73 eV apart", "barriers_from_first_into_second_eV": {"electron": 0.241, "hole": -0.719}, "stack": {"principal_strains": [[-0.0062, -0.0062], [0.0063, 0.0063]], "spacing_A": 3.571, "rigid_binding_meV_per_A2": 12.11, "rise_of_second_sheet_by_the_dipole_eV": -0.076, "before_relaxing": {"symbols": ["Se", "Sn", "Se", "Se", "Sn", "Se", "Se", "Sn", "Se", "Se", "Sn", "Se", "I", "Bi", "Te", "I", "Bi", "Te", "I", "Bi", "Te"], "cell": [[7.591689, 0.0, 0.0], [-3.795844, 6.574596, 0.0], [0.0, 0.0, 24.375736]], "positions": [[0.0, 2.191532, 7.0], [0.0, 0.0, 8.579176], [1.897922, 1.095766, 10.158352], [-1.897922, 5.47883, 7.0], [-1.897922, 3.287298, 8.579176], [0.0, 4.383064, 10.158352], [3.795845, 2.191532, 7.0], [3.795844, 0.0, 8.579176], [5.693767, 1.095766, 10.158352], [1.897922, 5.47883, 7.0], [1.897922, 3.287298, 8.579176], [3.795845, 4.383064, 10.158352], [2.840563, 0.17, 17.375736], [4.105845, 2.361532, 15.297984], [1.575281, 2.361532, 13.587352], [-0.955282, 2.361532, 17.375736], [0.31, 4.553064, 15.297984], [-2.220564, 4.553064, 13.587352], [2.840563, 4.553064, 17.375736], [0.31, 0.17, 15.297984], [5.371125, 0.17, 13.587352]]}, "relaxed": {"symbols": ["Se", "Sn", "Se", "Se", "Sn", "Se", "Se", "Sn", "Se", "Se", "Sn", "Se", "I", "Bi", "Te", "I", "Bi", "Te", "I", "Bi", "Te"], "cell": [[7.591689, 0.0, 0.0], [-3.795844, 6.574596, 0.0], [0.0, 0.0, 24.52385]], "positions": [[0.003668, 2.192632, 7.0], [0.000688, -0.000478, 8.584939], [1.900978, 1.084306, 10.177638], [-1.898776, 5.474875, 7.000265], [-1.897335, 3.287239, 8.587287], [0.00235, 4.383745, 10.186927], [3.794555, 2.19179, 7.000469], [3.794475, -0.000959, 8.5866], [5.698207, 1.107474, 10.171624], [1.896307, 5.481184, 7.000464], [1.897922, 3.288646, 8.588699], [3.78618, 4.382897, 10.181731], [2.83936, 0.172611, 17.523116], [4.105809, 2.362669, 15.454498], [1.572143, 2.369979, 13.749501], [-0.957487, 2.359106, 17.52385], [0.311067, 4.55298, 15.451841], [-2.214289, 4.554212, 13.746026], [2.843947, 4.55272, 17.523072], [0.309394, 0.169162, 15.45208], [5.367589, 0.159979, 13.755228]]}}, "notes_on_the_results": {"warnings": ["One barrier is too near zero for this method to settle the type of alignment."]}, "run_times": ["HSE06 bands of a free sheet in our DFT code, on 12×12 k-points (3 atoms): 35 s on 16 vCPUs (Intel Xeon).", "HSE06 bands of a free sheet with spin–orbit coupling in our DFT code, on 12×12 k-points (3 atoms): 598 s on 16 vCPUs (Intel Xeon).", "r²SCAN bands of a free sheet with spin–orbit coupling in our DFT code, on 24×24 k-points (3 atoms): 79 s on 16 vCPUs (Intel Xeon).", "single point in r²SCAN+rVV10, in our DFT code, 3 runs (9 to 21 atoms): 16 to 23 s each on 8 vCPUs (AMD EPYC, Intel Xeon)."]}